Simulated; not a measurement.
{"formula": "Rb2NaCrO4", "space_group": "P2_1", "property": "a calculation that gave no result", "of": {"calculation": "magnetocrystalline anisotropy", "settings": {"functional": "r2SCAN", "self-consistent": false}}, "method": {"name": "magnetocrystalline anisotropy, for the crystal as relaxed in r²SCAN+U (U = 1 eV on Cr)", "program": "dft"}, "notes": ["The remaining notes are on the crystal's structure and ground state.", "r²SCAN+U can choose the wrong magnetic order, or give one to a crystal that really has none.", "With a U, an order of the d orbitals can distort a crystal far more than it really does."], "caution": "The crystal's structure or ground state is in some doubt; see the notes after the results.", "structure": {"cell": {"a": 5.912, "b": 5.983, "c": 7.895, "beta": 92.78}, "sites": [["Rb", "2a", 0.1292, 0, 0.1744], ["Rb", "2a", 0.3062, 0.5029, 0.5138], ["Na", "2a", 0.382, 0.5012, 0.0295], ["Cr", "2a", 0.1984, 0.0024, 0.7442], ["O", "2a", 0.07, 0.4974, 0.1865], ["O", "2a", 0.2002, 0.0109, 0.53], ["O", "2a", 0.3361, 0.7737, 0.8271], ["O", "2a", 0.3414, 0.2322, 0.8214]], "relaxed_in": "r²SCAN+U (U = 1 eV on Cr)", "starting_structure": "a guess, made by putting other elements into another crystal's structure, and relaxing or resizing it with learned potentials"}, "ground_state": {"method": "r²SCAN+U", "program": "dft", "energy_above_hull_meV_per_atom": 0, "magnetic_order": "ferromagnetic", "kind_of_order_is_decided_in_this_method": false}, "notes_on_the_results": {"notes": ["The anisotropy is not settled, since second variation comes out unstable, and self-consistent runs alone aren't made for an order of so low a symmetry. The finest k-mesh has 60 points, with a smearing of 0.05 eV. An unstable response may be the method's fault, or the calculated collinear order may be no minimum.", "The remaining notes are on the crystal's structure and ground state.", "The crystal's relaxation began in space group P2_1/m with 16 atoms in the primitive cell, and didn't keep that symmetry.", "The magnetic order is undecided, since the lowest states are too close to rank with confidence.", "In our tests on oxides of tetravalent or pentavalent Cr, so narrow a gap in r²SCAN with a U was typically a quarter of HSE06's. So it may be several times too narrow, though the only one that we could set against measurement was too wide."]}, "run_times": {"this_calculation": ["r²SCAN single point with force-theorem magnetic anisotropy, stopped by an error, 3 runs (16 atoms, 60 k-points, spin-polarised): 44 s to 2.4 min each on 16 vCPUs, summing to 4.8 min.", "r²SCAN single point (16 atoms, 60 k-points, spin-polarised): 3.0 min on 4 vCPUs (Intel Xeon).", "pymatgen, Ewald sums of magnetic dipoles: 1 s on 4 vCPUs (AMD EPYC).", "Together these used 88 vCPU-minutes."]}}